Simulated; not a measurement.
{"formula": "NaI3O8", "space_group": "P-4", "property": "spin–orbit splittings at the band edges", "method": {"name": "r²SCAN with spin–orbit coupling", "program": "dft", "known_error": "In our tests on 11 semiconductors with no atom heavier than tellurium, r²SCAN's split-off energies were typically 5% under the measured ones (in Carrier and Wei, arXiv:cond-mat/0403409), while its gaps are usually too narrow, and its spin splittings have had only one test against measurement (Sakano et al., arXiv:1205.3005)."}, "notes": ["The bands, and so the gap, were made self-consistent with spin–orbit coupling, with no atom moved.", "The ground state's gap with the coupling is from another run, whose band edges were sought in another way.", "Coordinates of k are in the reciprocal axes of the conventional cell.", "The remaining notes are on the crystal's structure and ground state.", "The gap in r²SCAN is typically 20 to 30% too narrow, by our tests."], "values": {"r²SCAN_gap_without_the_coupling_eV": 3.74, "r²SCAN_gap_with_the_coupling_eV": 3.63, "valence_top_at": "R", "conduction_bottom_at": "near k = (0.08, 0.37, 0)", "valence_spin_splitting_meV": 0, "valence_spin_splitting_coefficient_α_eV_Å": "under 0.05", "conduction_spin_splitting_meV": 90, "conduction_spin_splitting_coefficient_α_eV_Å": 0.53}, "structure": {"cell": {"a": 8.15, "c": 5.766}, "sites": [["Na", "1a", 0, 0, 0], ["Na", "1c", 0.5, 0.5, 0], ["I", "2g", 0, 0.5, 0.1059], ["I", "4h", 0.23, 0.2482, 0.613], ["O", "4h", 0.0133, 0.2257, 0.6583], ["O", "4h", 0.0891, 0.7343, 0.1412], ["O", "4h", 0.1675, 0.4472, 0.3017], ["O", "4h", 0.2682, 0.4272, 0.7873]], "relaxed_in": "r²SCAN", "starting_structure": "a calculated one from the Materials Project"}, "ground_state": {"method": "r²SCAN", "program": "dft", "energy_above_hull_meV_per_atom": 0, "magnetic_order": "none"}, "notes_on_the_results": {"notes": ["Without the coupling, neither edge is a threefold level that lies clear of the other bands, so no split-off energy is given.", "Spins at the valence edge: the band's two branches lie within 1 meV of each other. Near R they have no splitting that is linear in k, or one with a coefficient under 0.05 eV Å. The fit gives about 0.033, which is too small to be resolved here.", "Spins at the conduction edge: the band's two branches lie 90 meV apart. The edge lies 0.116 Å⁻¹ from X, where time reversal makes them meet, and 26 meV lower than the band there. Near X they part by 2αk, with a linear coefficient α of 0.53 eV Å along [1 2 0], 0.21 along [0 0 1], and 0.08 at right angles to both. The spins mix Rashba's pattern with a radial one. Their component along any one axis makes up at most 89% of their squared length, with each direction of k weighted by its splitting squared. The points that are equivalent to it, or nearly, have other axes, and over them all the share is 45%. Rashba's pattern makes up 39% of the spins' squared length, with the same weights."]}, "run_times": {"this_property": ["r²SCAN+SOC single point with band energies (24 atoms, 24 k-points, with a search for the band edges over many further k-points): 1.8 min on 16 vCPUs (AMD EPYC)."]}}